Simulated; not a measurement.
{"formula": "Zr2Al", "space_group": "P6_3/mmc", "property": "dilute substitutional solute", "of": {"solute": "Mo"}, "method": {"name": "r²SCAN supercell, relaxed in a fixed cell and corrected for its strain", "program": "dft", "known_error": "In pure non-magnetic metals, plain r²SCAN missed 22 measured heats of solution by 0.13 eV on average and up to 0.5, 32 changes of volume by 0.6 Å³ and up to 3.8, with transition metals' the worst, and 18 bindings with a vacancy by 0.07 eV and up to 0.2, and all three heats at saturation were 0.3 to 0.7 eV too high; no compound was checked."}, "notes": ["One atom of Mo took the place of one of Zr or Al in a supercell of 48 atoms that repeats every 9.8 Å, and the atoms were relaxed in the fixed cell. Each of three unlike sites was calculated.", "An element's sites are numbered in the order in which the structure lists them."], "caution": "The crystal's structure or ground state is in some doubt; see the notes after the results.", "values": {"replaces": "Zr", "site": ["Zr", "2a", 0, 0, 0], "heat_of_solution_from_its_element_eV": 0.59, "chemical_potential_of_the_replaced_atom_for_that_heat_from_its_element_eV": -0.03, "heat_of_solution_at_saturation_eV": 0.77, "change_of_volume_Å3_per_solute_atom": -9.6, "strongest_binding_with_a_neighbouring_vacancy_that_is_not_rare_at_that_chemical_potential_eV": 0.27, "that_vacancy_is_of": "Al"}, "structure": {"cell": {"a": 4.899, "c": 5.937}, "sites": [["Zr", "2a", 0, 0, 0], ["Zr", "2c", "1/3", "2/3", 0.25], ["Al", "2d", "1/3", "2/3", 0.75]], "relaxed_in": "r²SCAN", "starting_structure": "a calculated one from the Materials Project"}, "ground_state": {"method": "r²SCAN", "program": "dft", "energy_above_hull_meV_per_atom": 11, "magnetic_order": "none"}, "notes_on_the_results": {"notes": ["Its heat of solution on Zr1 is 0.59 eV, counted from bcc Mo (space group Im-3m). That is for the growth of the host that favours the solute most, with a chemical potential, counted from the element at 0 K, of −0.03 eV for Zr, in equilibrium with solid Zr₄Al₃ from the Materials Project and solid Zr₃Al from the Materials Project. The heat would be 0.67 eV on Zr2 and 0.71 eV on Al, in the growth that favours each. At saturation the heat on Zr1 is 0.77 eV, with chemical potentials, counted from the elements at 0 K, of −0.18 eV for Mo and −0.03 eV for Zr, in equilibrium with solid Zr₄Al₃ from the Materials Project, solid Zr₃Al from the Materials Project and solid ZrMo₂ from the Materials Project. The higher the heat at saturation, the less dissolves.", "With the Mo on Zr1, relaxing moves the nearest atoms: 8 Zr by 0.08 Å inwards; 6 Al by 0.01 Å outwards. The Mo stays on the site, and as nearest neighbours has 8 Zr at 2.88 to 3.11 Å and 6 Al at 3.20 Å. By the cell's stress and the host's bulk modulus, each atom of Mo would shrink the crystal by 9.6 Å³, or 47% of a mean atom's volume. For the fixed cell's strain, 0.02 eV has been taken off its energy there. The Mo has next to no moment.", "On Zr2 the Mo would change the volume by −10.5 Å³, and has 5 Al at 2.74 to 2.90 Å and 6 Zr at 3.11 Å. On Al it would change the volume by +0.3 Å³, and has 11 Zr at 2.72 to 3.29 Å.", "Its binding energy with a vacancy of Al at 3.19 Å is 0.27 eV, so they attract. There the Mo, which is on Zr1, moves 0.08 Å away from the empty site. With other neighbours it is −0.09 eV for Zr2 at 3.19 Å and −0.35 eV for Zr1 at 2.97 Å. Each is counted from the solute and the vacancy in cells of their own, with every cell corrected for its strain. A lone vacancy takes 2.03 eV on Al, 2.16 eV on Zr1 and 2.68 eV on Zr2, in the growth for which the heat of solution is given. A kind that takes over 0.3 eV more than the cheapest is rare, and its binding doesn't count. The binding of 0.27 eV is counted from cells with net moments of 0.8 μB for the pair, 0.0 for the lone vacancy and 0.0 for the lone Mo, which the real crystal may lack. In the cell that gives the binding of 0.27 eV, one Al lies 7.2 Å away, about as far as the supercell reaches, yet its bond to one Zr, which is 5.3 Å from the defect, goes from 3.19 to 3.32 Å. So the distortion may be that of the defect and its copies together, and a lone one's may differ. No binding was calculated with the Mo on Zr2, where its heat is within 0.1 eV of the lowest.", "No site between the atoms was calculated. Each cell was relaxed again after the Mo, or a lone vacancy's neighbour, had been pushed 0.3 Å off its place, so that no symmetry could hold it. That gained no more than 0.02 eV. A lower form may still have been missed. Zero-point motion and the entropy of vibrations are left out.", "The remaining notes are on the crystal's structure and ground state.", "Learned potentials relaxed some other structures of this formula and put them higher, and DFT didn't calculate them, so one may still be lower."]}, "run_times": {"this_property": ["Choice of a supercell: 2 s on 16 vCPUs (Intel Xeon).", "r²SCAN single point, 3 runs (6 atoms, 1,440 k-points): 17 to 18 s each on 4 vCPUs, summing to 52 s.", "r²SCAN single point, 21 runs: from 27 s (47 atoms, 180 k-points) to 6.4 min (47 atoms, 180 k-points, spin-polarised) on 16 vCPUs, summing to 37 min.", "r²SCAN relaxation in a fixed cell, 28 runs (3×3×3 k-mesh): from 11 s (48 atoms, 4 steps) to 4.0 min (47 atoms, spin-polarised, 7 steps) on 16 vCPUs, summing to 26 min.", "Together these used 17 vCPU-hours.", "Its runs, timed or not, include those on the perfect crystal, but not any shared ones behind its elements' energies and its competing phases."]}}